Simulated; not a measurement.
{"material": "amorphous Si₉₃N₇ at 2.336 g/cm³", "nominal_atomic_percent": {"N": 7.0, "Si": 93.0}, "how_its_cells_were_made": "Learned potentials (NEPs) cooled 6 melts of about 101 atoms (starting temperature 2100 to 2400 K) at 3.7 to 230 K/ps, at the stated density. Of several coolings of each, the amorphous one of lowest energy was annealed by the learned potential PET-MAD. The amorphous ones were 4 from NEP89 and 2 from the NEP fitted to PBEsol. VASP, in r²SCAN+rVV10 without spin, then relaxed each glass's atoms at 0 K. Springs hindered gas molecules from forming while it was hot. The density is an input. So fast a quench leaves far more dangling bonds than a real film has, and the composition may really crystallise or unmix.", "cell": "Number 3 of 6. One cell's values scatter about the glass's.", "atoms_in_the_cell": {"N": 8, "Si": 95}, "structure": {"method": "A learned potential's quench, last relaxed in r²SCAN+rVV10 by our DFT code.", "cubic_cell_side_angstrom": 12.549, "positions_angstrom": {"N": [[8.06, 7.25, 3.81], [10.74, 7.37, 4.83], [10.32, 7.15, 2.05], [9.56, 9.56, 3.21], [8.13, 12.0, 3.22], [9.91, 4.49, 1.46], [8.68, 10.59, 0.77], [6.8, 9.53, 2.63]], "Si": [[4.15, 2.33, 9.31], [1.08, 7.78, 1.17], [7.59, 6.48, 5.34], [2.09, 5.53, 1.56], [7.6, 1.28, 8.11], [11.58, 4.32, 8.57], [5.79, 12.53, 0.12], [12.36, 2.31, 5.15], [10.21, 9.03, 7.75], [0.42, 7.95, 7.87], [10.87, 6.57, 11.2], [4.57, 12.08, 6.91], [4.35, 12.05, 1.91], [1.7, 1.21, 6.23], [6.65, 3.6, 11.36], [0.38, 11.74, 6.21], [12.45, 3.53, 12.33], [11.1, 0.74, 6.54], [11.25, 10.81, 11.13], [7.95, 8.32, 11.13], [2.32, 11.24, 1.11], [7.93, 6.77, 9.3], [4.88, 11.45, 10.83], [4.49, 8.5, 0.39], [0.68, 1.23, 9.67], [2.33, 6.53, 8.25], [0.78, 11.43, 9.97], [0.78, 0.41, 1.19], [4.99, 9.18, 8.83], [5.76, 6.03, 9.73], [3.62, 8.68, 3.53], [9.66, 9.47, 12.32], [11.3, 8.32, 1.17], [6.95, 7.77, 2.56], [7.5, 6.89, 0.42], [7.23, 12.27, 4.7], [5.98, 10.63, 5.75], [0.47, 3.93, 2.02], [8.79, 0.01, 6.55], [3.36, 5.01, 12.09], [3.39, 2.7, 11.53], [5.76, 9.27, 11.05], [8.9, 3.46, 10.97], [3.98, 4.86, 5.32], [11.45, 8.44, 9.71], [4.58, 7.07, 8.11], [1.06, 10.26, 7.93], [2.37, 8.37, 11.85], [5.48, 3.06, 5.67], [9.67, 7.84, 3.51], [2.13, 4.57, 6.95], [3.49, 1.29, 3.21], [4.77, 7.05, 2.36], [2.13, 2.41, 8.16], [8.86, 10.88, 8.21], [10.86, 4.33, 2.95], [8.26, 7.77, 7.23], [9.65, 5.26, 9.66], [11.27, 1.94, 8.62], [5.43, 0.37, 8.92], [9.66, 6.09, 0.82], [11.13, 10.21, 2.63], [9.61, 1.03, 0.86], [6.58, 2.01, 3.83], [5.89, 3.84, 9.14], [5.37, 2.21, 0.11], [8.77, 4.39, 5.65], [6.95, 9.67, 7.61], [7.17, 3.38, 7.25], [0.1, 5.18, 10.67], [3.35, 10.18, 7.47], [10.2, 3.21, 0.27], [1.25, 1.76, 11.87], [0.1, 10.16, 4.41], [8.65, 1.12, 2.94], [8.13, 12.01, 12.42], [1.67, 9.5, 2.68], [2.17, 6.33, 10.58], [9.27, 1.55, 9.71], [2.55, 10.7, 11.35], [5.7, 5.63, 12.03], [5.12, 9.93, 2.29], [11.29, 11.91, 0.91], [4.96, 2.87, 2.31], [11.66, 8.48, 5.88], [4.34, 8.94, 5.65], [10.82, 5.61, 4.99], [3.94, 4.95, 2.93], [8.27, 10.44, 2.47], [5.27, 6.74, 5.93], [12.42, 4.5, 6.29], [3.91, 1.27, 5.51], [9.87, 2.62, 4.31], [1.11, 1.88, 3.01], [9.29, 11.87, 10.34]]}}, "density": {"method": "It's an input.", "g_per_cm3": 2.34}, "pressure": {"method": "The static pressure at that density, in r²SCAN+rVV10 by our DFT code.", "known_error": "It was within 1.5 GPa of VASP's in 19 films. It depends on the quench, and isn't a prediction of a deposited film's stress.", "gpa": -0.6}, "thermal_conductivity": {"method": "Calculated by the harmonic theory of Allen and Feldman, in r²SCAN+rVV10 without spin, by our plane-wave PAW DFT code. That relaxed the cell's atoms again at its volume, to 0.003 eV/Å, and found its force constants by perturbation theory, at 500 eV and the k-point (¼, ¼, ¼). They were interpolated to 4×4×4 wavevectors. The long-ranged forces of the Born charges are left out in this cell, where the filled and empty levels at that k-point, which may be a defect's, lie within 0.5 eV, and the levels there are smeared by 0.05 eV. A mode's diffusivity sums its couplings to the others by the heat flux, and we gave that sum's delta function a Gaussian's standard deviation of 1.1 meV, which is four spacings of the lower half of the modes. The modes have Bose–Einstein statistics, and the structure is frozen at every temperature. Anharmonicity, the long free paths of sound waves, any electrons' heat and a film's interfaces are left out.", "known_error": "It failed its check, and can read far too low. For 17 films of silicon nitride, silicon and carbon at room temperature, it gave a median 0.7 of the measured value, and 0.4 to 1.0 for eight in ten. It told them apart no better than one constant does. Hydrogenated silicon came out at a third of the measured value, and a bulk diamond-like carbon at under a tenth. Three carbon films read 0.8 to 1.5 at room temperature, and 0.4 to 0.9 at 100 K.", "cautions": ["Some of these results are doubtful; see the notes after them."], "at_300_k_w_per_m_k": 0.779, "along_x_y_and_z_at_300_k_w_per_m_k": [0.794, 0.785, 0.758], "by_temperature_w_per_m_k": {"100 K": 0.461, "150 K": 0.611, "200 K": 0.697, "250 K": 0.747, "300 K": 0.779, "400 K": 0.814, "500 K": 0.831, "600 K": 0.841}, "notes_on_the_results": {"cautions": ["In this cell, halving or doubling the Gaussian changes the value at 300 K by 11%.", "In this cell, halving or doubling the Gaussian changes the value at 100 K by 17%."]}}, "run_times": ["r²SCAN+rVV10 relaxation, perturbation theory and Allen–Feldman sums in our DFT code (103 atoms): 1,567 s on 16 vCPUs (AMD EPYC)."]}